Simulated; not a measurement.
{"formula": "Zr6FeCu", "space_group": "I4/mmm", "property": "altermagnetism and spin splitting", "method": {"name": "r²SCAN", "program": "dft", "known_error": "Its classing of a given order agreed with a second analysis for all 137 antiferromagnets in our tests, so it is as sure as the calculated order and structure."}, "notes": ["In the calculated order, spins are opposed in all of the Fe–Fe pairs at 4.58 Å and in none at 6.47 Å. The real crystal's pattern can be another.", "The remaining notes are on the crystal's structure and ground state.", "r²SCAN puts the magnetic metals Cr, Fe and Co too low in energy beside many of their compounds, so one that has been made can seem unstable, most of all where that element is among its competing phases.", "r²SCAN can give a metal moments that are too large, or that the real one lacks, and can choose the wrong order."], "values": {"is_altermagnet": false, "largest_spin_moment_within_a_sphere_μB": 1.68}, "structure": {"cell": {"a": 4.577, "c": 15.212}, "sites": [["Zr", "4e", 0, 0, 0.2483], ["Zr", "8g", 0, 0.5, 0.1069], ["Fe", "2a", 0, 0, 0], ["Cu", "2b", 0, 0, 0.5]], "relaxed_in": "r²SCAN", "starting_structure": "a calculated one from the Alexandria database"}, "ground_state": {"method": "r²SCAN", "program": "dft", "energy_above_hull_meV_per_atom": 61, "magnetic_order": "antiferromagnetic"}, "notes_on_the_results": {"notes": ["It isn't an altermagnet, since a translation takes one spin's atoms to the other's, which makes the two spins' bands the same at every k-point. None of the orders that were searched is one."]}}